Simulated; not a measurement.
{"formula": "In2WO6", "space_group": "P2_12_12_1", "property": "elastic stiffness", "method": {"name": "r²SCAN, from the stresses under strains of about 1% with the atoms relaxed, at 0 K", "program": "dft", "known_error": "In our tests of r²SCAN on semiconductors and insulators without moments, the bulk modulus was typically 6% from the measured one (167 crystals), and the shear modulus 4%, mostly too high (57)."}, "notes": ["The constants are the independent ones, in Voigt's notation, with x along a and y in the plane of a and b.", "The first three moduli are a polycrystal's, as Hill's means of Reuss's and Voigt's bounds, and they give the sound speeds and the Debye temperature. The hydrostatic bulk modulus is a single crystal's, in the limit of zero pressure. The minimum conductivity is Cahill's estimate of what vibrations alone would carry in the same solid fully disordered, at high temperature, and isn't the crystal's.", "An elastically stable crystal can still have unstable vibrations.", "The values leave out spin–orbit coupling.", "The remaining notes are on the crystal's structure and ground state.", "In a wide-gap oxide of Ti, V, Nb, Ta, Mo or W, the gap in r²SCAN is typically 0 to 15% below the measured edge of absorption, by our tests."], "values": {"bulk_modulus_GPa": 166, "shear_modulus_GPa": 58.2, "young_modulus_GPa": 156, "poisson_ratio": 0.34, "elastically_stable": true, "elastic_constants_GPa": {"C11": 200, "C12": 132, "C13": 125, "C22": 266, "C23": 134, "C33": 261, "C44": 71.2, "C55": 54.1, "C66": 58.2}, "density_g_per_cm3": 7.62, "hydrostatic_bulk_modulus_GPa": 164, "bulk_modulus_bounds_GPa": [164, 168], "shear_modulus_bounds_GPa": [57.4, 59.0], "universal_anisotropy_index": 0.16, "bulk_over_shear_modulus": 2.85, "young_moduli_along_x_y_z_GPa": [116, 164, 167], "linear_compressibilities_along_x_y_z_per_TPa": [3.03, 1.42, 1.65], "longitudinal_sound_speed_km_per_s": 5.65, "transverse_sound_speed_km_per_s": 2.76, "mean_sound_speed_km_per_s": 3.11, "debye_temperature_K": 400, "minimum_lattice_thermal_conductivity_W_per_m_K": 1.2}, "structure": {"cell": {"a": 4.828, "b": 8.878, "c": 10.363}, "sites": [["In", "4a", -0.0041, 0.1851, 0.3491], ["In", "4a", 0.0015, 0.6425, 0.5953], ["W", "4a", 0.001, 0.5048, 0.873], ["O", "4a", 0.2216, 0.8436, 0.5556], ["O", "4a", 0.2212, 0.9917, 0.7809], ["O", "4a", 0.2121, 0.5196, 0.0308], ["O", "4a", 0.2293, 0.6432, 0.784], ["O", "4a", 0.2243, 0.1534, 0.5491], ["O", "4a", 0.2684, 0.6629, 0.3168]], "relaxed_in": "r²SCAN", "starting_structure": "a calculated one from the Materials Project"}, "ground_state": {"method": "r²SCAN", "program": "dft", "energy_above_hull_meV_per_atom": 15, "magnetic_order": "none"}, "notes_on_the_results": {"notes": ["The remaining notes are on the crystal's structure and ground state.", "The crystal lies 15 meV per atom above another structure of this formula, one built by analogy with a form of Fe₂WO₆, in space group Pbcn."]}, "run_times": {"this_property": ["r²SCAN relaxation in a fixed cell for the elastic constants, 7 runs (36 atoms, 54 k-points): from 20 s (4 steps) to 2.5 min (6 steps) on 16 vCPUs, summing to 12 min."]}}